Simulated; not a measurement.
{"formula": "MgGa2S4", "space_group": "C2/c", "property": "relaxed structure and ground state", "method": {"name": "r²SCAN+D4", "program": "dft", "in_general": "The crystal is relaxed with density functional theory in a plane-wave PAW code, using r²SCAN+D4, with spin. That is r²SCAN, a meta-GGA functional, with the D4 correction for dispersion forces. DFT starts from a learned potential's guess (PET-MAD or PET-OMat) where that lies near the starting structure, and from the starting structure too where the guess goes far. A few collinear magnetic orders are tried wherever a moment survives, and the relaxation keeps the starting symmetry unless such an order lowers it. All this is at 0 K, for perfectly ordered crystals, without zero-point energy, spin–orbit coupling or a Hubbard U. D4 adds an attraction between pairs of atoms, whose strength goes by their elements, their numbers of neighbours and their estimated charges, and a term for triples. For many elements the pairs' strength can change abruptly with the number of neighbours, which put steps of up to 40 meV per atom in the energies of their measured crystals as we scaled the cells. Such steps turned up with Be, Na, Mg, K, Ca, Cr, Mn, Fe, Co, Ni, Rb, Sr, Tc, Ru, Pd, In, Sn, Cs, Ba, Eu, Re, Os, Tl and Pb, though seldom with some of them. Smaller ones, of up to about 7 meV per atom, also turned up with some of the other elements, most often Mo and W."}, "notes": ["The dispersion term of r²SCAN+D4 can change abruptly with an atom's number of neighbours. As we scaled measured crystals' cells, this put steps of up to 29 meV per atom in the energies of some with Mg. We didn't check this crystal or its elements' references for such a step. One could make its cell and energy wrong."], "values": {"volume_Å3_per_atom": 20.67, "density_g_per_cm3": 3.35, "formation_energy_eV_per_atom": -1.1, "band_gap_eV": 2.69, "least_direct_gap_eV": 2.69, "magnetic_order": "none"}, "structure": {"cell": {"a": 12.737, "b": 22.532, "c": 6.386, "beta": 108.67}, "sites": [["Mg", "4e", 0, 0.0437, 0.25], ["Mg", "4e", 0, 0.2178, 0.25], ["Mg", "4e", 0, 0.8702, 0.25], ["Ga", "8f", 0.1848, 0.2995, 0.854], ["Ga", "8f", 0.2084, 0.375, 0.3815], ["Ga", "8f", 0.2121, 0.4597, 0.8823], ["S", "8f", 0.1074, 0.0441, 0.9812], ["S", "8f", 0.1087, 0.1318, 0.481], ["S", "8f", 0.1163, 0.3016, 0.4878], ["S", "8f", 0.1276, 0.2164, 0.9952], ["S", "8f", 0.1264, 0.382, -0.0001], ["S", "8f", 0.1342, 0.4593, 0.4989]], "relaxed_in": "r²SCAN+D4", "starting_structure": "a calculated one from the Materials Project", "before_relaxation": {"space_group": "C2/c", "cell": {"a": 12.826, "b": 22.622, "c": 6.414, "beta": 108.61}, "sites": [["Mg", "4e", 0, 0.0444, 0.25], ["Mg", "4e", 0, 0.2186, 0.25], ["Mg", "4e", 0, 0.8706, 0.25], ["Ga", "8f", 0.1857, 0.2995, 0.855], ["Ga", "8f", 0.2096, 0.3751, 0.3837], ["Ga", "8f", 0.2137, 0.4597, 0.8844], ["S", "8f", 0.1067, 0.0437, 0.9813], ["S", "8f", 0.1083, 0.1322, 0.481], ["S", "8f", 0.1168, 0.3023, 0.4896], ["S", "8f", 0.1277, 0.2167, 0.9953], ["S", "8f", 0.1288, 0.3819, 0.0024], ["S", "8f", 0.1364, 0.4594, 0.5014]]}}, "notes_on_the_results": {"notes": ["Relaxed MgGa₂S₄: space group C2/c, 42 atoms in the primitive cell, 20.67 Å³ per atom, 3.35 g/cm³", "Neighbours: Mg1 has 6 S (2 at 2.51, 2 at 2.58 and 2 at 2.59 Å) [MgS₆ octahedron, angles 80 to 100°]. Mg2 and Mg3 have 6 S at 2.53 to 2.70 Å [MgS₆ octahedron, angles 81 to 96°]. Ga1, Ga2 and Ga3 have 4 S at 2.18 to 2.35 Å [GaS₄ tetrahedron, angles 97 to 119°]. S1 and S2 have 1 Ga at 2.18 to 2.22 Å and 3 Mg at 2.51 to 2.59 Å. S3 has 2 Ga at 2.22 and 2.25 Å (105° apart) and 1 Mg at 2.57 Å. S4 has 2 Ga at 2.30 Å (83° apart) and 2 Mg at 2.64 and 2.70 Å. S5 and S6 have 3 Ga at 2.31 to 2.35 Å. The shortest Ga–Ga distance is 3.04 Å and Mg–Mg 3.74 Å.", "Formation energy: −1.100 eV per atom, from hcp Mg (space group P6_3/mmc), α-Ga (space group Cmce) and orthorhombic S₈ (space group Fddd).", "Magnetism: no moments survive from a start with parallel spins.", "Band gap (r²SCAN+D4): 2.69 eV, direct, at Γ."]}, "run_times": {"this_calculation": ["The learned potential PET-MAD, first guess at the structure, which DFT may not use (42 atoms): 14 s on 4 vCPUs (AMD EPYC).", "r²SCAN+D4 single point, 2 runs (42 atoms): 13 s (12 k-points, spin-polarised) and 48 s (45 k-points) on 16 vCPUs.", "r²SCAN+D4 relaxation (42 atoms, 12 k-points, 6 steps): 15 s on 16 vCPUs (AMD EPYC).", "r²SCAN+D4 single point with band energies, 2 runs (42 atoms, 12 k-points): 11 s (bands at 6 k-points) and 41 s (bands at 58 k-points) on 16 vCPUs.", "Together these used 35 vCPU-minutes."]}}